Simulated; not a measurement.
{"formula": "La4Ru2Rh", "space_group": "Fdd2", "property": "orbital make-up of the electronic states", "method": {"name": "r²SCAN, with Löwdin's projections of the states", "program": "our DFT code", "known_error": "In our tests on 61 crystals, our DFT code and VASP agreed within 0.05 eV on a centre and 1 point on a share nine times in ten, but another choice of orbitals often changes a share by 10 to 60% of itself, and typically moves a centre by 0.1 eV, or by 0.3 for an early metal's d and 0.7 for a metal's p."}, "notes": ["Our DFT code projects the states on free atoms' orbitals, made orthogonal by Löwdin's method, and our own script averages over energy, so counts and shares are approximate.", "A shell's centre is the mean energy of the middle 80% of its filled states, over all its element's atoms, and its marks are the means around their 10% and 90% points. Its count includes its share of the bonds, so a formally empty shell has one too.", "Energies are from the Fermi level, and states are counted down to −12 eV, or −17 for La 5d. A shell may have gaps between its marks, so its centre is a mean and needn't be a level. Weight in a distant band can pull a mark far out, and the centre too.", "Densities of states are of both spins, and are converged to about 5%, except beside narrow peaks and in dips. Those at the Fermi level are averaged over about 0.1 eV, so beside a steep edge they take in its tail.", "The rest of the states lies in shells that aren't named, such as most elements' outer s, or in no orbital, as between the atoms. Most metals' empty p shells aren't projected on, so their neighbours' counts and shares take in part of that weight.", "The d shell of La is wide enough to take in part of the neighbours' states, so its weight in the filled states and at the Fermi level can be too high.", "The f shell of La is empty in the free atom, so its count is mixed in from other states, and its weight in the filled states and at the Fermi level depends much on the projection."], "structure": {"cell": {"a": 12.79, "b": 12.819, "c": 8.81}, "sites": [["La", "16b", 0.0592, 0.13, 0], ["La", "16b", 0.1178, 0.42, 0.8513], ["Ru", "16b", 0.0389, 0.1843, 0.2786], ["Rh", "8a", 0, 0, 0.7176]], "relaxed_in": "r²SCAN", "starting_structure": "a calculated one from the Alexandria database"}, "values": {"filled_shells": {"La 5d": {"electrons_per_atom": 2.1, "centre_eV": -2.07, "lower_mark_eV": -3.0, "upper_mark_eV": -0.7}, "La 4f": {"electrons_per_atom": 0.2, "centre_eV": -1.62, "lower_mark_eV": -2.6, "upper_mark_eV": -0.7}, "Ru 4d": {"electrons_per_atom": 7.4, "centre_eV": -1.85, "lower_mark_eV": -2.8, "upper_mark_eV": -1.0}, "Rh 4d": {"electrons_per_atom": 8.4, "centre_eV": -2.1, "lower_mark_eV": -2.9, "upper_mark_eV": -1.3}}, "states_at_the_fermi_level_per_eV_per_atom": 0.74, "mean_states_per_eV_per_atom_in_ranges_from_the_fermi_level": {"−1.5 to 0 eV": 1.02, "−0.3 to 0 eV": 0.43, "0 to 0.3 eV": 0.68, "0 to 1.5 eV": 0.78}, "shares_at_the_fermi_level_percent": {"La 5d": 52, "Ru 4d": 16, "La 4f": 5, "Rh 4d": 5, "the rest": 23}, "states_at_the_fermi_level_per_eV_per_atom_of_its_element": {"La 5d": 0.68, "La 4f": 0.059, "Ru 4d": 0.41, "Rh 4d": 0.23}}, "ground_state": {"method": "r²SCAN", "program": "our DFT code", "energy_above_hull_meV_per_atom": 77, "magnetic_order": "none"}, "notes_on_the_results": {"notes": ["Within 1.5 eV of the Fermi level the density of states, per eV and atom and averaged over about 0.1 eV, is highest (2.25) at the lower end of that range. Within 1.5 eV of the Fermi level it is lowest (0.13) at −0.35 eV.", "The remaining notes are on the crystal's structure and ground state.", "The crystal's relaxation began in space group Cc with 14 atoms in the primitive cell, and ended within 0.03 Å of the higher symmetry of space group Fdd2."]}, "run_times": {"this_property": ["Our DFT code, r²SCAN single point with density of states (14 atoms, 6×6×6 k-mesh, 1,210-point k-mesh for the density of states): 6.8 min on 16 vCPUs (Intel Xeon)."]}}